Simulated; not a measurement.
{"material": "Si₀.₃₇₅Ge₀.₆₂₅/Ge on Ge(001)", "family": "junctions of silicon, germanium and tin", "design": {"substrate": "Ge", "face": "001", "first": "Si0.375Ge0.625", "second": "Ge"}, "junction": "Si₀.₃₇₅Ge₀.₆₂₅/Ge on Ge(001)", "substrate": "Ge", "face": "001", "method": "VASP. Each layer is strained to the substrate's lattice and relaxed in r²SCAN+rVV10. Its band edges are HSE06's, plus the shift that spin–orbit coupling gives the valence edge in r²SCAN. A superlattice of the two, relaxed in r²SCAN, lines them up. An alloy's conduction edge is the centre of its lowest unfolded valley. Its valence edge comes from the centre of its cell's three top levels, split again by the standard three-band formula, with its parents' calculated splitting under this strain and the cell's own strength of spin–orbit coupling.", "check_against_measurements": {"summary": "Against 19 measured junctions on (001), the barrier for holes missed by 0.10 eV on average, which passed narrowly. Most were measured by only one laboratory each, 17 have pure silicon as one side, and only three differ in tin, by up to 10%. The four barriers for electrons all join silicon to alloys with at most 35% germanium, so those in germanium-rich or tin alloys are unchecked, as are junctions of germanium with its tin alloys, the (110) face and the gaps.", "properties": {"barrier for holes": {"bar": "met", "least_change_taken_as_resolved": "0.2 eV"}, "barrier for electrons": {"bar": "missed, with only four measured junctions against the six needed, though those were 0.05 eV off on average", "least_change_taken_as_resolved": "0.2 eV"}}}, "limits": "The atoms are at rest and the interfaces abrupt. Each layer is taken as coherent and uniform, whether or not it could be grown so. This method's gaps are mostly too small, by up to about 0.3 eV in cubic III–V compounds, 0.5 in cubic II–VI ones and 0.9 in ZnO, so it can close a narrow gap that is really open. Against the centre of the top levels in cells of 256 atoms, in r²SCAN without spin–orbit coupling, an alloy's valence edge was mostly within 0.04 eV, but up to 0.12 too low in alloys of very unlike anions, whose highest, partly localised level lay up to 0.18 above it. The small cell also mixes the valleys, so the conduction edge can lie 0.3 eV above the cell's lowest level, and is then uncertain by about 0.1.", "definition": "A barrier is the step in energy that a carrier meets in passing from the first layer into the second, as the mean of the superlattice's two interfaces. For electrons it is the second layer's conduction edge less the first's, and for holes the first layer's valence edge less the second's.", "barriers_eV": {"HSE06": {"electrons": 0.216, "holes": -0.155}, "HSE06 with spin–orbit coupling": {"electrons": 0.216, "holes": -0.22}}, "alignment_as_calculated": "of type II, with electrons in the first layer and holes in the second, whose edges lie 0.50 eV apart", "first_layer": {"material": "Si0.375Ge0.625", "cell": "one special quasirandom structure of 32 atoms", "unstrained_a_by_Vegards_law_A": 5.568, "mean_strain_in_plane_percent": 1.47, "strain_along_growth_axis_percent": -1.3, "mean_tensile_stress_in_plane_GPa": 2.4, "mean_bond_lengths_A": {"Ge–Ge": 2.454, "Si–Ge": 2.413, "Si–Si": 2.381}, "band_gap_eV": {"HSE06": 0.75, "HSE06 with spin–orbit coupling": 0.719}, "HSE06_valleys_above_conduction_edge_eV": {"Δ": [0.29, 0.29, 0.0], "X": [0.38, 0.39, 0.14], "L": [0.34, 0.31, 0.33, 0.33], "Γ": [1.02]}, "splitting_of_top_two_valence_bands_from_its_parents_under_this_strain_eV": 0.155, "small_cells_own_highest_level_above_the_valence_edge_eV": 0.0, "structure_before_relaxing": {"cell_A": [[7.99, 0.0, 0.0], [0.0, 7.99, 0.0], [0.0, 0.0, 10.984]], "symbols": ["Si", "Ge", "Ge", "Ge", "Ge", "Ge", "Si", "Ge", "Si", "Ge", "Si", "Ge", "Ge", "Ge", "Ge", "Ge", "Si", "Si", "Si", "Ge", "Ge", "Ge", "Ge", "Si", "Si", "Ge", "Ge", "Si", "Ge", "Si", "Ge", "Si"], "positions_A": [[0.0, 0.0, 0.686], [1.998, 0.0, 2.06], [1.998, 1.998, 3.432], [0.0, 1.998, 4.806], [0.0, 0.0, 6.179], [1.998, 0.0, 7.552], [1.998, 1.998, 8.925], [0.0, 1.998, 10.298], [0.0, 3.995, 0.686], [1.998, 3.995, 2.06], [1.998, 5.993, 3.432], [0.0, 5.993, 4.806], [0.0, 3.995, 6.179], [1.998, 3.995, 7.552], [1.998, 5.993, 8.925], [0.0, 5.993, 10.298], [3.995, 0.0, 0.686], [5.993, 0.0, 2.06], [5.993, 1.998, 3.432], [3.995, 1.998, 4.806], [3.995, 0.0, 6.179], [5.993, 0.0, 7.552], [5.993, 1.998, 8.925], [3.995, 1.998, 10.298], [3.995, 3.995, 0.686], [5.993, 3.995, 2.06], [5.993, 5.993, 3.432], [3.995, 5.993, 4.806], [3.995, 3.995, 6.179], [5.993, 3.995, 7.552], [5.993, 5.993, 8.925], [3.995, 5.993, 10.298]]}, "structure_after_relaxing": {"cell_A": [[7.99, 0.0, 0.0], [0.0, 7.99, 0.0], [0.0, 0.0, 10.991]], "symbols": ["Si", "Ge", "Ge", "Ge", "Ge", "Ge", "Si", "Ge", "Si", "Ge", "Si", "Ge", "Ge", "Ge", "Ge", "Ge", "Si", "Si", "Si", "Ge", "Ge", "Ge", "Ge", "Si", "Si", "Ge", "Ge", "Si", "Ge", "Si", "Ge", "Si"], "positions_A": [[-0.025, 0.001, 0.714], [2.009, -0.031, 2.034], [2.001, 2.001, 3.412], [-0.035, 1.997, 4.776], [0.004, 0.003, 6.19], [2.011, 0.027, 7.591], [2.029, 1.995, 8.975], [0.024, 1.998, 10.331], [0.003, 3.995, 0.7], [2.009, 4.027, 2.033], [2.027, 5.989, 3.433], [0.023, 5.992, 4.783], [-0.027, 3.991, 6.207], [2.012, 3.968, 7.59], [2.024, 5.996, 8.983], [-0.013, 5.992, 10.356], [4.021, 0.004, 0.665], [5.982, 0.026, 2.026], [5.989, 1.972, 3.383], [4.031, 1.997, 4.773], [3.991, -0.024, 6.152], [5.979, -0.008, 7.568], [5.961, 2.026, 8.946], [3.973, 1.999, 10.33], [3.991, 3.992, 0.651], [5.981, 3.968, 2.026], [5.963, 6.02, 3.405], [3.974, 5.992, 4.779], [4.023, 4.019, 6.168], [5.98, 4.003, 7.566], [5.964, 5.964, 8.953], [4.007, 5.992, 10.352]]}}, "second_layer": {"material": "Ge", "cell": "four atoms", "unstrained_a_by_Vegards_law_A": 5.65, "mean_strain_in_plane_percent": 0.0, "strain_along_growth_axis_percent": 0.0, "mean_tensile_stress_in_plane_GPa": -0.0, "mean_bond_lengths_A": {"Ge–Ge": 2.447}, "band_gap_eV": {"HSE06": 0.812, "HSE06 with spin–orbit coupling": 0.716}, "HSE06_valleys_above_conduction_edge_eV": {"L": [-0.0, -0.0, 0.0, 0.0], "Γ": [0.09], "Δ": [0.24, 0.24, 0.24], "X": [0.44, 0.44, 0.44]}, "r2SCAN_splitting_of_top_two_valence_bands_eV": 0.0, "structure_before_relaxing": {"cell_A": [[3.995, 0.0, 0.0], [0.0, 3.995, 0.0], [0.0, 0.0, 5.65]], "symbols": ["Ge", "Ge", "Ge", "Ge"], "positions_A": [[0.0, 0.0, 0.706], [1.998, 0.0, 2.119], [1.998, 1.998, 3.531], [0.0, 1.998, 4.944]]}, "structure_after_relaxing": {"cell_A": [[3.995, 0.0, 0.0], [0.0, 3.995, 0.0], [0.0, 0.0, 5.65]], "symbols": ["Ge", "Ge", "Ge", "Ge"], "positions_A": [[0.0, 0.0, 0.706], [1.998, 0.0, 2.119], [1.998, 1.998, 3.531], [0.0, 1.998, 4.944]]}}, "superlattice_before_relaxing": {"cell_A": [[7.99, 0.0, 0.0], [0.0, 7.99, 0.0], [0.0, 0.0, 33.436]], "symbols": ["Si", "Ge", "Ge", "Ge", "Ge", "Ge", "Si", "Ge", "Si", "Ge", "Si", "Ge", "Ge", "Ge", "Ge", "Ge", "Si", "Si", "Si", "Ge", "Ge", "Ge", "Ge", "Si", "Si", "Ge", "Ge", "Si", "Ge", "Si", "Ge", "Si", "Si", "Ge", "Ge", "Ge", "Si", "Ge", "Si", "Ge", "Si", "Si", "Si", "Ge", "Si", "Ge", "Ge", "Si", "Ge", "Ge", "Ge", "Ge", "Ge", "Ge", "Ge", "Ge", "Ge", "Ge", "Ge", "Ge", "Ge", "Ge", "Ge", "Ge", "Ge", "Ge", "Ge", "Ge", "Ge", "Ge", "Ge", "Ge", "Ge", "Ge", "Ge", "Ge", "Ge", "Ge", "Ge", "Ge", "Ge", "Ge", "Ge", "Ge", "Ge", "Ge", "Ge", "Ge", "Ge", "Ge", "Ge", "Ge", "Ge", "Ge", "Ge", "Ge"], "positions_A": [[7.965, 0.001, 0.714], [2.009, 7.959, 2.034], [2.001, 2.001, 3.412], [7.955, 1.997, 4.776], [0.004, 0.003, 6.19], [2.011, 0.027, 7.591], [2.029, 1.995, 8.975], [0.024, 1.998, 10.331], [0.003, 3.995, 0.7], [2.009, 4.027, 2.033], [2.027, 5.989, 3.433], [0.023, 5.992, 4.783], [7.963, 3.991, 6.207], [2.012, 3.968, 7.59], [2.024, 5.996, 8.983], [7.977, 5.992, 10.356], [4.021, 0.004, 0.665], [5.982, 0.026, 2.026], [5.989, 1.972, 3.383], [4.031, 1.997, 4.773], [3.991, 7.966, 6.152], [5.979, 7.982, 7.568], [5.961, 2.026, 8.946], [3.973, 1.999, 10.33], [3.991, 3.992, 0.651], [5.981, 3.968, 2.026], [5.963, 6.02, 3.405], [3.974, 5.992, 4.779], [4.023, 4.019, 6.168], [5.98, 4.003, 7.566], [5.964, 5.964, 8.953], [4.007, 5.992, 10.352], [7.965, 0.001, 11.704], [2.009, 7.959, 13.024], [2.001, 2.001, 14.403], [7.955, 1.997, 15.767], [0.003, 3.995, 11.69], [2.009, 4.027, 13.024], [2.027, 5.989, 14.424], [0.023, 5.992, 15.773], [4.021, 0.004, 11.656], [5.982, 0.026, 13.017], [5.989, 1.972, 14.374], [4.031, 1.997, 15.764], [3.991, 3.992, 11.642], [5.981, 3.968, 13.017], [5.963, 6.02, 14.396], [3.974, 5.992, 15.77], [7.99, 7.99, 17.192], [1.998, 7.99, 18.605], [1.998, 1.998, 20.017], [7.99, 1.998, 21.43], [7.99, 7.99, 22.842], [1.998, 7.99, 24.255], [1.998, 1.998, 25.667], [7.99, 1.998, 27.08], [7.99, 7.99, 28.492], [1.998, 7.99, 29.905], [1.998, 1.998, 31.317], [7.99, 1.998, 32.73], [7.99, 3.995, 17.192], [1.998, 3.995, 18.605], [1.998, 5.993, 20.017], [7.99, 5.993, 21.43], [7.99, 3.995, 22.842], [1.998, 3.995, 24.255], [1.998, 5.993, 25.667], [7.99, 5.993, 27.08], [7.99, 3.995, 28.492], [1.998, 3.995, 29.905], [1.998, 5.993, 31.317], [7.99, 5.993, 32.73], [3.995, 7.99, 17.192], [5.993, 7.99, 18.605], [5.993, 1.998, 20.017], [3.995, 1.998, 21.43], [3.995, 7.99, 22.842], [5.993, 7.99, 24.255], [5.993, 1.998, 25.667], [3.995, 1.998, 27.08], [3.995, 7.99, 28.492], [5.993, 7.99, 29.905], [5.993, 1.998, 31.317], [3.995, 1.998, 32.73], [3.995, 3.995, 17.192], [5.993, 3.995, 18.605], [5.993, 5.993, 20.017], [3.995, 5.993, 21.43], [3.995, 3.995, 22.842], [5.993, 3.995, 24.255], [5.993, 5.993, 25.667], [3.995, 5.993, 27.08], [3.995, 3.995, 28.492], [5.993, 3.995, 29.905], [5.993, 5.993, 31.317], [3.995, 5.993, 32.73]]}, "superlattice_after_relaxing": {"cell_A": [[7.99, 0.0, 0.0], [0.0, 7.99, 0.0], [0.0, 0.0, 33.436]], "symbols": ["Si", "Ge", "Ge", "Ge", "Ge", "Ge", "Si", "Ge", "Si", "Ge", "Si", "Ge", "Ge", "Ge", "Ge", "Ge", "Si", "Si", "Si", "Ge", "Ge", "Ge", "Ge", "Si", "Si", "Ge", "Ge", "Si", "Ge", "Si", "Ge", "Si", "Si", "Ge", "Ge", "Ge", "Si", "Ge", "Si", "Ge", "Si", "Si", "Si", "Ge", "Si", "Ge", "Ge", "Si", "Ge", "Ge", "Ge", "Ge", "Ge", "Ge", "Ge", "Ge", "Ge", "Ge", "Ge", "Ge", "Ge", "Ge", "Ge", "Ge", "Ge", "Ge", "Ge", "Ge", "Ge", "Ge", "Ge", "Ge", "Ge", "Ge", "Ge", "Ge", "Ge", "Ge", "Ge", "Ge", "Ge", "Ge", "Ge", "Ge", "Ge", "Ge", "Ge", "Ge", "Ge", "Ge", "Ge", "Ge", "Ge", "Ge", "Ge", "Ge"], "positions_A": [[7.967, -0.006, 0.692], [2.002, 7.959, 2.027], [1.998, 2.004, 3.4], [7.955, 1.998, 4.77], [0.005, 0.004, 6.187], [2.012, 0.029, 7.59], [2.029, 1.995, 8.976], [0.024, 1.999, 10.333], [0.0, 4.003, 0.666], [2.002, 4.028, 2.014], [2.024, 5.987, 3.423], [0.026, 5.991, 4.781], [7.964, 3.991, 6.205], [2.012, 3.968, 7.589], [2.024, 5.996, 8.984], [7.977, 5.992, 10.359], [4.021, 0.0, 0.683], [5.992, 0.019, 2.018], [5.993, 1.972, 3.368], [4.031, 1.998, 4.761], [3.99, 7.967, 6.145], [5.979, 7.981, 7.566], [5.961, 2.026, 8.946], [3.974, 2.0, 10.33], [3.997, 3.997, 0.657], [5.991, 3.975, 2.014], [5.967, 6.019, 3.402], [3.973, 5.991, 4.771], [4.023, 4.019, 6.164], [5.98, 4.003, 7.565], [5.964, 5.963, 8.955], [4.007, 5.991, 10.354], [7.964, 0.002, 11.706], [2.011, 7.959, 13.021], [2.004, 1.995, 14.405], [7.957, 1.991, 15.769], [0.004, 3.994, 11.696], [2.011, 4.027, 13.032], [2.032, 5.996, 14.426], [0.021, 5.997, 15.765], [4.022, 0.005, 11.656], [5.981, 0.027, 13.02], [5.985, 1.97, 14.382], [4.027, 1.991, 15.78], [3.991, 3.991, 11.645], [5.98, 3.966, 13.021], [5.958, 6.02, 14.395], [3.976, 5.998, 15.777], [7.988, 7.988, 17.188], [2.0, 7.991, 18.593], [2.0, 1.999, 20.006], [7.989, 1.998, 21.418], [7.991, 7.992, 22.838], [1.997, 7.991, 24.255], [1.997, 1.998, 25.67], [7.991, 1.998, 27.086], [7.99, 7.991, 28.501], [1.997, 7.99, 29.917], [1.995, 1.992, 31.337], [7.993, 1.993, 32.764], [7.983, 3.996, 17.178], [2.001, 3.993, 18.582], [1.997, 5.991, 20.005], [7.992, 5.992, 21.425], [7.99, 3.993, 22.839], [1.997, 3.994, 24.255], [1.997, 5.993, 25.67], [7.99, 5.992, 27.087], [7.992, 3.995, 28.504], [1.997, 3.996, 29.926], [1.996, 5.999, 31.342], [7.981, 5.998, 32.752], [3.995, 7.964, 17.173], [5.988, 7.979, 18.595], [5.989, 1.998, 20.0], [3.995, 1.998, 21.423], [3.994, 7.991, 22.839], [5.993, 7.99, 24.254], [5.992, 1.998, 25.671], [3.994, 1.998, 27.087], [3.995, 7.991, 28.502], [5.994, 7.993, 29.916], [5.996, 1.998, 31.338], [3.994, 1.993, 32.753], [4.001, 4.02, 17.162], [5.988, 4.005, 18.593], [5.992, 5.992, 20.017], [3.992, 5.992, 21.426], [3.994, 3.994, 22.841], [5.993, 3.995, 24.255], [5.992, 5.992, 25.671], [3.995, 5.992, 27.087], [3.994, 3.995, 28.505], [5.994, 3.993, 29.918], [5.995, 5.994, 31.325], [4.006, 5.998, 32.75]]}, "run_times": ["r²SCAN+rVV10 relaxation of a strained layer in VASP, 2 runs (4 to 32 atoms): 76 to 1,155 s each on 16 vCPUs (Intel Xeon).", "r²SCAN and HSE06 levels of a strained layer in VASP, 2 runs (4 to 32 atoms): 237 to 1,655 s each on 16 vCPUs (Intel Xeon).", "r²SCAN levels of a strained layer, without and with spin–orbit coupling, in VASP, 2 runs (4 to 32 atoms): 44 to 476 s each on 16 vCPUs (AMD EPYC).", "r²SCAN relaxation of the superlattice in VASP (96 atoms): 820 s on 60 vCPUs (AMD EPYC)."]}